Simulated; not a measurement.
{"formula": "CuPtCl6", "space_group": "C2/m", "property": "effective masses", "method": {"name": "r²SCAN+rVV10 without spin–orbit coupling or phonons, as the bare bands' conductivity masses, averaged over each edge's carriers at 300 K", "program": "The DFT code and BoltzTraP2 26.3.1"}, "notes": ["A carrier's mass is the harmonic mean over directions.", "The distance to the next band is the least at one k-point, among the states within 0.1 eV of the edge.", "The masses are averaged over magnetic domains.", "Spin–orbit coupling on its heavy atoms can change the masses markedly.", "The moments are held in their order, which a real crystal may have lost at 300 K. Another order, even of nearly the same energy, can halve or double a heavy mass.", "Values are capped at 50 mₑ. A heavier mass is only rough, and the interpolation's noise can make it far too light.", "The remaining notes are on the crystal's structure and ground state.", "r²SCAN binds monovalent Cu in halides too weakly against divalent Cu and the metal, by 0.3 to 0.5 eV for each Cu atom in our tests against measurement. So it makes the real CuCl, CuBr and CuI unstable, and halides with less Cu too stable.", "Without a U, the gap in r²SCAN+rVV10 of a compound with moments on an open d shell can be several times too narrow.", "r²SCAN+rVV10 can choose the wrong magnetic order, or give one to a crystal that really has none."], "caution": "Some of these results are doubtful; see the notes after them.", "structure": {"cell": {"a": 6.133, "b": 10.126, "c": 6.132, "beta": 112.65}, "sites": [["Cu", "2a", 0, 0, 0], ["Pt", "2d", 0, 0.5, 0.5], ["Cl", "4i", 0.2721, 0, 0.7291], ["Cl", "8j", 0.2455, 0.1548, 0.2463]], "relaxed_in": "r²SCAN+rVV10", "starting_structure": "a calculated one from the Alexandria database"}, "values": {"electron_mass_mₑ": 19, "electron_masses_by_direction_mₑ": {"at 13° from [101]": 9.2, "along b": 22, "at 13° from [10−1]": "over 50"}, "electron_mass_within_layers_mₑ": 17, "electron_density_of_states_mass_mₑ": 14, "effective_density_of_conduction_states_at_300_K_per_cm3": 1.4e+21, "distance_to_the_next_conduction_band_of_its_spin_eV": 0.66, "hole_mass_mₑ": 1.5, "hole_masses_by_direction_mₑ": {"along [101]": 0.77, "along [10−1]": 1.4, "along b": "over 50"}, "hole_mass_within_layers_mₑ": 1.0, "hole_density_of_states_mass_mₑ": 4.0, "effective_density_of_valence_states_at_300_K_per_cm3": 2e+20, "distance_to_the_next_valence_band_of_its_spin_eV": 0.5}, "ground_state": {"method": "r²SCAN+rVV10", "program": "dft", "energy_above_hull_meV_per_atom": 10, "magnetic_order": "antiferromagnetic"}, "notes_on_the_results": {"notes": ["Electrons: 9.24 mₑ at 13° from [101], 22.0 along b and 120 at 13° from [10−1], with a harmonic mean of 18.5. Within the layers the mass runs from 9.24 mₑ at 13° from [101] to 120 at 13° from [10−1], with a harmonic mean of 17.1, or 15.6 with the heavier counted as 50. Their density-of-states mass, with all bands and valleys, is 14.4 mₑ. At the edge's own wavevector, the next band of its spin lies 1.04 eV higher. Among the states within 0.1 eV of the edge, that vertical distance falls to about 0.66 eV.", "Holes: 0.77 mₑ along [101], 1.42 along [10−1] and 420 along b, with a harmonic mean of 1.49. Within the layers the mass runs from 0.77 mₑ along [101] to 1.42 along [10−1], with a harmonic mean of 1.00. Their density-of-states mass, with all bands and valleys, is 3.99 mₑ. At the edge's own wavevector, the next band of its spin lies 0.84 eV lower. Among the states within 0.1 eV of the edge, that vertical distance falls to about 0.50 eV.", "The gap of these bands, 0.14 eV, is well under HSE06's, 1.63, but HSE06 can overstate the gaps of such compounds, so either may be the nearer.", "The magnetic cell is twice as large as the crystal's primitive cell. That folds the bands, so the next band can be the same one, brought from another wavevector."], "on_the_method": {"known_error": "We have no test on magnets or on bands as narrow as its electrons', whose masses depend strongly on the functional, and whose real carriers often hop as small polarons."}}, "run_times": {"this_property": ["r²SCAN+rVV10 single point with band energies, 6 runs (16 atoms, 256 k-points, spin-polarised): from 45 s (bands at 1 k-point) to 2.5 min (bands at 304 k-points) on 16 vCPUs (Intel Xeon), summing to 9.7 min.", "BoltzTraP2, band interpolation and Boltzmann transport (16 atoms, 6 bands, 622 irreducible k-points): 6 s on 4 vCPUs (AMD EPYC).", "Together these used 2.6 vCPU-hours."]}}